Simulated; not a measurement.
{"formula": "Cu4O3", "space_group": "I4_1/amd", "property": "relaxed structure and ground state", "method": {"name": "optB86b-vdW", "program": "VASP 6.6.1", "in_general": "The crystal is relaxed with density functional theory in VASP, a plane-wave PAW code, using optB86b-vdW, a nonlocal van der Waals functional, with spin. DFT starts from a learned potential's guess (PET-MAD or PET-OMat) where that lies near the starting structure, and from the starting structure too where the guess goes far. A few collinear magnetic orders are tried wherever a moment survives, and the relaxation keeps the starting symmetry unless such an order lowers it. All this is at 0 K, for perfectly ordered crystals, without zero-point energy, spin–orbit coupling or a Hubbard U. VASP gives the energies, forces and stresses, and our own optimiser moves the atoms and the cell, with the stress corrected for the finite cutoff.", "caveats": ["The ground state's runs didn't search the filling of the open d or f shell, so a state of lower energy, perhaps with a gap, may have been missed."]}, "structure": {"origin_choice": 2, "cell": {"a": 5.85, "c": 9.869}, "sites": [["Cu", "8c", 0, 0, 0], ["Cu", "8d", 0, 0, 0.5], ["O", "4a", 0, 0.75, 0.125], ["O", "8e", 0, 0.25, 0.1371]], "relaxed_in": "optB86b-vdW", "starting_structure": "a measured one from the Crystallography Open Database", "before_relaxation": {"space_group": "I4_1/amd", "origin_choice": 2, "cell": {"a": 5.837, "c": 9.932}, "sites": [["Cu", "8c", 0, 0, 0], ["Cu", "8d", 0, 0, 0.5], ["O", "4a", 0, 0.75, 0.125], ["O", "8e", 0, 0.25, 0.1327]]}}, "values": {"volume_Å3_per_atom": 12.06, "density_g_per_cm3": 5.94, "formation_energy_eV_per_atom": -0.584, "band_gap_eV": 0.0, "magnetic_order": "antiferromagnetic", "net_spin_moment_μB_per_formula_unit": 0.0, "largest_atomic_spin_moment_μB": 0.4}, "measured": ["Measured at an unlisted temperature: a = 5.837 Å and c = 9.932 Å (O’Keeffe and Bovin, American Mineralogist 63, 180, 1978; COD 9000603). The relaxed volume is 0.2% smaller. In the measured cell, the relaxed fractional coordinates put every atom within 0.05 Å of its measured place."], "notes_on_the_results": {"notes": ["Relaxed Cu₄O₃: space group I4_1/amd, 14 atoms in the primitive cell, 12.06 Å³ per atom, 5.94 g/cm³", "Neighbours: Cu1 has 4 O (2 at 1.91 and 2 at 1.99 Å) and 4 Cu at 2.92 Å [CuO₄ square, angles 83 to 97°]. Cu2 has 2 O at 1.84 Å (180° apart) and 4 Cu at 2.92 Å. O1 has 4 Cu at 1.91 Å. O2 has 4 Cu (2 at 1.84 and 2 at 1.99 Å).", "Formation energy: −0.584 eV per atom, from fcc Cu (space group Fm-3m) and O₂ molecules.", "Magnetism: antiferromagnetic, with no net moment. Spins are opposed in half of the Cu1–Cu1 pairs at 2.92 Å and in 3/4 at 3.22 Å. The moments within atomic spheres, whose radii are about 0.4 of each atom's shortest bond and so grow with it, are Cu1 ±0.40; O2 ±0.12 and 0.00 μB. DFT often gives a metal weak moments that the real one lacks, so these may not be real.", "This is the lowest state found from nine collinear starts. On the structure relaxed from parallel spins, rougher runs with fewer k-points give the states these energies in meV per magnetic atom, by the share of Cu1–Cu1 pairs that are opposed: this order (half at 2.93 Å, 3/4 at 3.22 Å and half at 5.73 Å), −8.1; half at 2.93 Å, 1/4 at 3.22 Å and half at 5.73 Å, −3.9; all at 2.93 Å, half at 3.22 Å and none at 5.73 Å, −3.6; all at 2.93 Å, half at 3.22 Å and all at 5.73 Å, −3.3; parallel (0.3 μB on Cu), 0. With each relaxed and with the full k-points, this state lies 9.9 meV per magnetic atom below parallel spins. The list leaves out further states, from −2.2 up. The atoms that count as magnetic here are half of the Cu.", "This order strains the crystal by up to 0.5% and shifts atoms by up to 0.03 Å, which is averaged out in the structure above.", "Band gap (optB86b-vdW): none, or under 0.05 eV, as the valence and conduction bands touch or nearly do. The density of states at the Fermi level, averaged over about 0.1 eV, is 0.14 per eV per atom."]}, "run_times": {"this_calculation": ["VASP, optB86b-vdW single point, 9 runs (14 atoms): from 47 s (3×3×3 k-mesh, spin-polarised, light settings) to 38 min (256 k-points, spin-polarised) on 16 vCPUs, summing to 56 min.", "VASP, optB86b-vdW single point, 7 runs (28 atoms, spin-polarised): from 2.1 min to 6.3 min (both of those: 64 k-points, light settings) on 32 vCPUs, summing to 33 min.", "The learned potential PET-OMat, finite-difference Hessian to precondition DFT's relaxation, 5 runs: from 8 s (14 atoms) to 10 s (28 atoms) on 4 vCPUs, summing to 46 s.", "VASP, optB86b-vdW relaxation, 3 runs (14 atoms, spin-polarised, 3 steps): from 4.8 min (5×5×5 k-mesh) to 51 min (256 k-points) on 16 vCPUs (AMD EPYC), summing to 68 min.", "VASP, optB86b-vdW relaxation, 2 runs (28 atoms, 60 k-points, spin-polarised): 8.9 min (3 steps) and 13 min (4 steps) on 32 vCPUs.", "VASP, optB86b-vdW single point with band energies (28 atoms, 128 k-points, bands at 306 k-points, spin-polarised): 39 min on 32 vCPUs (AMD EPYC).", "Together these used 83 vCPU-hours."]}}